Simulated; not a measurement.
{"material": "I4/mmm In(101) on Im-3m W(111)", "family": "joints between two conductors", "design": {"substrate": "W", "film": "In", "fit": 1}, "method": "One abrupt interface between two stoichiometric slabs in vacuum, at 0 K, with the film strained to the substrate. Each crystal was relaxed beforehand in r²SCAN+rVV10 in VASP. The learned potential PET-MAD ranked its faces and endings, and with D3 chose the arrangement, and but for a ferromagnet set the film's thinning and inner displacements and each slab's far face, which DFT holds as they are. r²SCAN+rVV10 in our DFT code (PAW, 480 eV, dipole correction) relaxed up to 6 Å on each side of the interface, and the same atoms of each slab alone, for up to three pairs of endings. The values are those of the pair with the highest work of separation less what its two cuts cost in the potential.", "check_against_measurements": {"summary": "The works were compared with published values for 30 pairs. The 6 pairs of solid elements, whose values rest on estimated surface energies, were 0.27 J/m² off (root mean square), but the 24 of a metal on a carbide, nitride or boride, mostly measured as liquid drops and then raised by 28% (the median by which the solid metals' calculated surface energies exceed their liquids' measured surface tensions), were 1.3 J/m² too high on average, and their differences hardly beat predicting none (1.15 against 1.26 J/m²). The work functions of 41 faces, nearly all of elements, were 0.31 eV off, and 0.11 eV too low on average. Works between other compounds, and the distance, are unchecked. About a fifth of the library was added after this comparison: most of its magnets, ordered alloys and semimetals, every crystal of over 24 atoms, and those with Pr, Nd or a noble gas.", "properties": {"work of separation": {"bar": "missed, with an error in a change of 1.18 J/m², against a bar of 0.45 and 1.44 for predicting no change", "least_change_taken_as_resolved": "1.45 J/m²"}, "contact potential": {"bar": "missed, with an error in a change of 0.41 eV, against a bar of 0.30 and 0.82 for predicting no change", "least_change_taken_as_resolved": "0.45 eV"}}}, "warnings": ["Nothing tests whether the two crystals would react, or whether this interface could be grown. Other faces, endings or oxygen contents can give very different values."], "caution": "Some of these results are doubtful; see the notes after them.", "substrate": {"formula": "W", "space_group": "Im-3m", "face": "(111)", "cells_in_the_ending": 1, "outer_planes_before_relaxing": "W, W at 0.9 Å, W at 1.8 Å, W at 2.7 Å", "bare_work_function_eV": 4.26}, "film": {"formula": "In", "space_group": "I4/mmm", "face": "(101)", "cells_in_the_ending": 1, "outer_planes_before_relaxing": "In, In at 2.7 Å", "bare_work_function_eV": 3.95}, "fit": "7 cells of In(101) on 4 of W(111), with [12-1] along [10-1], in 69.1 Å² and 87 atoms; the film is strained by +2.1% and +1.5% in the plane and −2.9% along its normal", "values": {"work_of_separation_J_per_m2": 3.15, "shortest_distance_across_A": 2.83, "contact_potential_eV": -0.31}, "standard_errors": {}, "definitions": {"work_of_separation_J_per_m2": "The energy to part the interface into two relaxed slabs, with the film still strained.", "shortest_distance_across_A": "The shortest distance between an atom of the substrate and one of the film.", "contact_potential_eV": "The film's work function less the substrate's, on the bare faces that join."}, "search": ["the learned potential PET-MAD, with D3's dispersion, relaxed 32 placings, and has a work of separation of 3.19 J/m² for this one"], "other_endings": [], "bonding": "shortest distance across 2.83 Å (In–W, the film's atom first); contacts within 1.17 times their covalent radii and 0.7 Å of both atoms' shortest: In–W 46.3 per nm² at 2.83–3.32 Å", "structure": {"cell_A": [[8.935, 0.0, 0.0], [-4.467, 7.738, 0.0], [0.0, 0.0, 36.0]], "symbols": "W W W W W W W W W W W W W W W W W W W W W W W W W W W W W W W W W W W W W W W W W W W W W W W W W W W W In In In In In In In In In In In In In In In In In In In In In In In In In In In In In In In In In In In", "substrate_atoms": 52, "positions_from_the_learned_potential_A": [[-4.46, 7.73, 6.54], [2.24, 1.29, 7.27], [0.0, 2.57, 8.06], [-2.23, 3.87, 9.03], [2.24, 1.29, 9.94], [0.0, 2.58, 10.85], [0.0, 0.0, 11.77], [2.24, 1.29, 12.69], [-0.0, 2.58, 13.59], [8.93, 0.0, 14.5], [2.24, 1.3, 15.4], [-0.01, 2.58, 16.33], [8.93, 0.0, 17.08], [-2.23, 3.87, 6.54], [0.01, 5.15, 7.27], [-2.23, 6.44, 8.06], [-4.46, 7.74, 9.03], [0.0, 5.16, 9.94], [-2.23, 6.45, 10.85], [-2.23, 3.87, 11.77], [-0.0, 5.16, 12.7], [-2.23, 6.45, 13.59], [6.7, 3.87, 14.53], [-0.0, 5.16, 15.43], [-2.24, 6.46, 16.33], [-2.21, 3.89, 17.13], [0.0, 7.73, 6.54], [6.71, 1.29, 7.27], [4.47, 2.57, 8.06], [2.24, 3.87, 9.03], [6.7, 1.29, 9.94], [4.47, 2.58, 10.85], [4.47, 0.0, 11.77], [6.7, 1.29, 12.69], [4.46, 2.58, 13.6], [4.46, 0.0, 14.53], [6.69, 1.3, 15.4], [4.46, 2.58, 16.38], [-0.01, 7.71, 17.13], [2.24, 3.87, 6.54], [4.47, 5.15, 7.27], [2.24, 6.44, 8.06], [0.0, 7.74, 9.03], [4.47, 5.16, 9.94], [2.24, 6.45, 10.85], [2.23, 3.87, 11.77], [4.47, 5.16, 12.69], [2.23, 6.45, 13.59], [2.23, 3.87, 14.53], [4.46, 5.15, 15.4], [2.23, 6.45, 16.33], [2.19, 3.89, 17.13], [5.69, 1.12, 29.46], [7.6, 1.48, 26.81], [6.34, 2.94, 24.26], [5.93, 0.94, 21.61], [1.51, 6.07, 19.1], [5.05, 4.44, 29.46], [-1.97, 4.79, 26.81], [-3.23, 6.26, 24.26], [5.07, 4.68, 21.62], [4.46, 2.58, 19.43], [8.88, 0.02, 29.46], [1.86, 0.37, 26.81], [0.59, 1.84, 24.26], [4.45, 7.73, 20.39], [4.45, 5.26, 18.39], [-0.7, 3.33, 29.46], [1.22, 3.69, 26.81], [-0.04, 5.16, 24.26], [-0.77, 3.21, 21.84], [6.8, 1.26, 18.39], [-1.33, 6.65, 29.46], [0.58, 7.0, 26.81], [3.79, 0.73, 24.26], [-1.35, 6.73, 21.85], [-1.53, 6.02, 19.09], [2.49, 2.23, 29.46], [4.41, 2.58, 26.81], [3.15, 4.05, 24.26], [2.29, 2.08, 21.61], [2.14, 1.23, 18.39], [1.86, 5.54, 29.46], [3.78, 5.9, 26.81], [2.51, 7.37, 24.26], [1.97, 5.46, 21.85], [0.02, 3.41, 19.1]], "relaxed_positions_A": [[-4.46, 7.73, 6.54], [2.24, 1.29, 7.27], [0.0, 2.57, 8.06], [-2.23, 3.87, 9.03], [2.24, 1.29, 9.94], [0.0, 2.58, 10.85], [0.0, 0.0, 11.77], [2.24, 1.29, 12.7], [0.0, 2.58, 13.59], [8.94, -0.0, 14.52], [2.24, 1.29, 15.39], [0.0, 2.58, 16.33], [8.94, 0.02, 17.12], [-2.23, 3.87, 6.54], [0.01, 5.15, 7.27], [-2.23, 6.44, 8.06], [-4.46, 7.74, 9.03], [0.0, 5.16, 9.94], [-2.23, 6.45, 10.85], [-2.23, 3.87, 11.77], [0.0, 5.16, 12.71], [-2.23, 6.45, 13.59], [6.7, 3.86, 14.53], [0.01, 5.15, 15.42], [-2.23, 6.45, 16.32], [-2.19, 3.9, 17.11], [0.0, 7.73, 6.54], [6.71, 1.29, 7.27], [4.47, 2.57, 8.06], [2.24, 3.87, 9.03], [6.7, 1.29, 9.94], [4.47, 2.58, 10.85], [4.47, 0.0, 11.77], [6.7, 1.29, 12.7], [4.47, 2.58, 13.61], [4.47, 0.0, 14.53], [6.71, 1.28, 15.38], [4.47, 2.57, 16.41], [0.0, 7.67, 17.11], [2.24, 3.87, 6.54], [4.47, 5.15, 7.27], [2.24, 6.44, 8.06], [0.0, 7.74, 9.03], [4.47, 5.16, 9.94], [2.24, 6.45, 10.85], [2.23, 3.87, 11.77], [4.47, 5.15, 12.7], [2.23, 6.45, 13.59], [2.24, 3.87, 14.54], [4.48, 5.16, 15.39], [2.24, 6.45, 16.34], [2.2, 3.9, 17.13], [5.64, 1.3, 29.59], [7.56, 1.66, 26.94], [6.3, 3.12, 24.39], [6.06, 0.63, 21.55], [1.51, 6.07, 19.09], [5.01, 4.62, 29.59], [-2.01, 4.97, 26.94], [-3.28, 6.44, 24.39], [5.13, 5.05, 21.66], [4.46, 2.62, 19.74], [8.84, 0.2, 29.59], [1.82, 0.55, 26.94], [0.55, 2.02, 24.39], [4.42, 7.8, 20.23], [4.45, 5.2, 18.34], [-0.74, 3.51, 29.59], [1.18, 3.87, 26.94], [-0.08, 5.34, 24.39], [-1.02, 3.33, 21.84], [6.7, 1.29, 18.32], [-1.38, 6.83, 29.59], [0.54, 7.18, 26.94], [3.74, 0.91, 24.39], [-1.11, 6.82, 21.88], [-1.59, 6.05, 19.1], [2.45, 2.41, 29.59], [4.37, 2.76, 26.94], [3.11, 4.23, 24.39], [2.03, 1.91, 21.67], [2.23, 1.28, 18.34], [1.82, 5.72, 29.59], [3.73, 6.08, 26.94], [2.47, 7.55, 24.39], [1.92, 5.05, 21.78], [-0.01, 3.38, 19.09]], "largest_force_eV_per_A": 0.034}, "notes_on_the_results": {"warnings": ["The interface has rearranged, moving an atom of In in In by 1.5 Å. The work includes that, and another search could end elsewhere."]}, "run_times": ["structure search with the learned potential PET-MAD and D3 (87 atoms): 103 s on 16 vCPUs (AMD EPYC).", "r²SCAN+rVV10 relaxation of a slab in our DFT code, 3 runs (35 to 87 atoms): 30 to 169 s each on 16 vCPUs (AMD EPYC).", "r²SCAN+rVV10 single point of a slab in our DFT code, 3 runs (35 to 87 atoms): 22 to 197 s each on 16 vCPUs (AMD EPYC, Intel Xeon)."]}